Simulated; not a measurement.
{"title": "HCl turning OH into H₂O, on bare amorphous Al₂O₃ (after 1 HCl)", "sort": "an anion's removal by an acid", "process": "chemical etching, by neutral molecules or atoms in a vacuum, with no ions, light or solvent", "equation": "*Al + *OH + HCl(g) → *Al–Cl + H₂O(g)", "notation": "A star marks an atom that is bound to the rest of the solid, a dot a dangling bond, and (g) one molecule or atom in the gas. A cation is written with every halogen that touches it, shared ones included, and without its other anions, so that isn't its valence.", "surface": "bare amorphous Al₂O₃. The surface had already been through *Al + *O + HCl(g) → *Al–Cl + *O–H. Each earlier step gave the lowest such product that a search found, whatever its barrier.", "molecules": ["HCl, hydrogen chloride"], "series": [{"series": "A molecule parts over two of the surface's atoms (the etchant: HCl; the proton's relay: none; the earlier steps: 1 × HCl on one anion; the atoms to which its halves are drawn: a cation and OH)", "what_changes": "the surface and its site", "here": "bare amorphous Al₂O₃; Al and OH"}, {"series": "A molecule parts over two of the surface's atoms (the etchant: HX; the proton's relay: none; the surface: bare amorphous Al₂O₃; the earlier steps: 1 × HX on one O; the atoms to which its halves are drawn: Al and OH)", "what_changes": "the halogen X", "here": "Cl"}], "method": {"slab": "The slab was cut from a glass that the learned potential PET-MAD-S 1.6 quenched from the melt, and that r²SCAN+rVV10 relaxed to zero stress. Its lower part is held, and carries three split water molecules. That potential placed the water, and annealed the slab, and r²SCAN+rVV10 then chose among several forms. For this record DFT relaxed all but the 52 held atoms of the slab's 101 (Al₃₆H₇O₅₇Cl), in a periodic cell of 10.36 by 10.70 Å at 90° (1.11 nm²) that is 27.5 Å high. The cell's sides and the held atoms' places were set beforehand, with our DFT code, another plane-wave PAW code.", "dft": "Plane-wave PAW DFT in VASP 6.6.1, with a cutoff of 500 eV, the Γ point alone, Gaussian smearing of 0.01 eV and a dipole correction. Each gas is one molecule in a box, at the same cutoff. The PAW datasets are VASP's Al, Cl_h, H_GW and O_GW_new, whose projectors are applied in real space on slabs. Structures were converged on r²SCAN+rVV10's own forces, to 0.03 eV/Å unless a doubt says otherwise, by our optimiser, in which a learned potential only chooses the next point. Each energy is then a single point from a fresh start, with its total moment held at a whole number. Where a closed shell on a slab had orbitals that polarise easily, or a narrow gap, a start with opposed moments was tried too, and a triplet if that won, if the gap was narrow or, in r²SCAN+rVV10, if one atom had filled and empty levels close together. A molecule with a small gap was tried at other total moments. Other methods began from r²SCAN+rVV10's moments, and on a slab kept an open shell's total. The lowest state is given, and that search can miss a lower one. The values in HSE06-D3(BJ), rev-vdW-DF2 and RPBE are such single points on r²SCAN+rVV10's structures, and not those methods' own minima or saddles. RPBE has no dispersion term, so can put a state that dispersion binds, as it does a large adsorbed molecule, far too high. Short launches in RPBE start each run, seed its spins, and print the charges of r²SCAN+rVV10's orbitals, which they then hold still. Their energies and forces, of which VASP can warn, aren't used. HSE06's exact exchange is on VASP's coarser grid (PRECFOCK = Fast), which by an estimate puts about 1% of such cases off by 0.02 to 0.05 eV, or over 10% of a small value.", "search": "Paths were searched with the potential PET-MAD (PET-MAD-S 1.6, learned from r²SCAN without spin), with D3(BJ) added. From 2 choices of reacting atoms it relaxed 96 poses with the bonds half made, tried to climb from 2 of them to saddles, and drove the bonds from 10 other starts, and found 9 paths, repeats included. 4 of the lowest paths were then tried in DFT. The record gives one that runs downhill from the gas if there is one, and otherwise the lowest, preferring those without side reactions. Each saddle has a negative curvature in DFT, and was followed down on both sides. A lower path, or another reaction altogether, may exist. Any barrier between the gas and the path's start wasn't searched for in DFT. Beside those counts, a second search from 23 new starts, with another learned potential, offered DFT two further paths. The lowest product was also sought by a second search, from new starts. DFT also relaxed an adsorbed form that an earlier search had met on this surface, for this step or another. That gave the adsorbed complex.", "zero_point_terms": "They are harmonic, from the vibrations of 13 atoms at and around the reacting bonds, with all the others held. DFT's are from central differences of 0.03 Å, which soften the turning of an X–H, so that a free H₂'s or HF's reads up to about 200i cm⁻¹. "}, "known_errors": ["This sort of step hasn't been checked against measurements. Where 17 saddles from the same search were set against experiments, mostly for small molecules on silicon and metals, r²SCAN+rVV10's energy from the gas was off by 0.38 eV on average (70% of their mean size), and too low in 16. These checks, and any counts of repeated searches, are from calculations in our DFT code, another code. The quickest 26 of 28 steps that were searched afresh in both codes had the same sort of outcome, though in one a search found only a part of the path. Their r²SCAN+rVV10 barriers and other energies differed by a mean 0.018 eV (under 2%), and by at most 0.05 eV but for two reaction energies (0.13 and 0.28 eV), whose searches probably found different products. The other 2 weren't compared.", "In a random 44 steps with a whole barrier, a harder search from another seed moved that by a mean 0.04 eV (3%), and lowered no highest saddle by over 0.05 eV, but in two it found only a barrier 0.3 or 0.5 eV (5 or 48%) higher. Of eight with a partial or stray path, it lowered one by 1.05 eV (75% of those barriers' mean). Of 11 with no barrier, it gave a saddle in one. ", "Energies are electronic ones, extrapolated to no smearing, with no zero-point, thermal or entropy terms and no spin–orbit coupling. They hold for this slab and coverage, and the slab's size wasn't varied for this case.", "A surface that earlier steps prepared may not be in its lowest form. "], "doubts": ["This is one patch of 1.1 nm² of one glass, whose sites differ from each other and from other patches'.", "Some of these results are doubtful; see the notes after them."], "reacting_bonds": {"mechanism_searched": "The molecule's Cl goes to Al. Its H goes to OH, which leaves as H₂O.", "site_and_mechanism": "over two bonded atoms", "bonds_to_form": ["Al89–Cl102", "O71–H103"], "bonds_to_break": ["Cl102–H103"], "bonds_free_to_break_or_stay": ["O71–Al88", "O71–Al89"]}, "outcome": "One saddle was found on the path. The step's largest rise is from the adsorbed complex to the products apart. Once what leaves is taken away, Cl102 moves by 2.0 Å and bonds to Al88. No path with both motions was calculated, and one may rise higher.", "values": [{"quantity": "barrier", "definition": "The energy of the saddle less that of the adsorbed complex. The path itself starts 0.16 eV above the latter, and no barrier between those two was calculated.", "eV": {"r²SCAN+rVV10": 0.59, "HSE06-D3(BJ)": 0.6, "rev-vdW-DF2": 0.65, "RPBE": 0.66}, "agreement": "The slab's 3 methods with dispersion span 0.06 eV, or 10% of r²SCAN+rVV10's value.", "zero_point_term_to_add_eV": {"r²SCAN+rVV10": -0.03}}, {"quantity": "saddle's energy from the gas", "definition": "The energy of the saddle less that of the reactants apart. It's negative where the saddle lies below the gas's level.", "eV": {"r²SCAN+rVV10": 0.02, "HSE06-D3(BJ)": 0.04, "rev-vdW-DF2": 0.08, "RPBE": 0.51}, "agreement": "The slab's 3 methods with dispersion agree on the sign, and span 0.06 eV.", "zero_point_term_to_add_eV": {"r²SCAN+rVV10": 0.03}}, {"quantity": "reverse barrier", "definition": "The energy of the saddle less that of the path's end.", "eV": {"r²SCAN+rVV10": 0.06, "HSE06-D3(BJ)": 0.11, "rev-vdW-DF2": 0.03, "RPBE": 0.06}, "agreement": "The slab's 3 methods with dispersion span 0.08 eV.", "zero_point_term_to_add_eV": {"r²SCAN+rVV10": -0.09}}, {"quantity": "largest rise", "definition": "Each method's own largest rise from one state to a later one, between the reactants and the products, among the states that it calculated. In r²SCAN+rVV10 it's from the adsorbed complex to the products apart.", "eV": {"r²SCAN+rVV10": 0.97, "HSE06-D3(BJ)": 0.82, "rev-vdW-DF2": 0.96, "RPBE": 0.66}, "agreement": "The slab's 3 methods with dispersion span 0.15 eV, or 15% of r²SCAN+rVV10's value.", "zero_point_term_to_add_eV": {"r²SCAN+rVV10": -0.01}}, {"quantity": "adsorption energy", "definition": "The energy of the adsorbed complex less that of the reactants apart. It's negative where the gas binds, before it reacts. Only places near the reacting sites were searched.", "eV": {"r²SCAN+rVV10": -0.57, "HSE06-D3(BJ)": -0.56, "rev-vdW-DF2": -0.57, "RPBE": -0.14}, "agreement": "The slab's 3 methods with dispersion agree on the sign, and span 0.01 eV, or 2% of r²SCAN+rVV10's value. RPBE, without dispersion, has the same sign as r²SCAN+rVV10.", "zero_point_term_to_add_eV": {"r²SCAN+rVV10": 0.06}}, {"quantity": "reaction energy", "definition": "The energy of the products apart less that of the reactants apart. It's negative where the step releases energy. The surface after was relaxed from this path's end, and may not be in its lowest form.", "eV": {"r²SCAN+rVV10": 0.4, "HSE06-D3(BJ)": 0.27, "rev-vdW-DF2": 0.39, "RPBE": 0.38}, "agreement": "The slab's 3 methods with dispersion agree on the sign, and span 0.13 eV, or 32% of r²SCAN+rVV10's value. RPBE, without dispersion, has the same sign as r²SCAN+rVV10.", "zero_point_term_to_add_eV": {"r²SCAN+rVV10": 0.05}}, {"quantity": "reaction energy before anything leaves", "definition": "The energy of the path's end less that of the reactants apart.", "eV": {"r²SCAN+rVV10": -0.03, "HSE06-D3(BJ)": -0.07, "rev-vdW-DF2": 0.05, "RPBE": 0.45}, "agreement": "The slab's 3 methods with dispersion disagree on the sign, and span 0.12 eV.", "zero_point_term_to_add_eV": {"r²SCAN+rVV10": 0.12}}, {"quantity": "desorption energy of what leaves", "definition": "The energy of the products apart less that of the path's end. It includes the surface's relaxation afterwards, and no barrier to it was searched for.", "eV": {"r²SCAN+rVV10": 0.44, "HSE06-D3(BJ)": 0.33, "rev-vdW-DF2": 0.34, "RPBE": -0.07}, "agreement": "The slab's 3 methods with dispersion agree on the sign, and span 0.11 eV, or 25% of r²SCAN+rVV10's value. RPBE, without dispersion, has the opposite sign to r²SCAN+rVV10.", "zero_point_term_to_add_eV": {"r²SCAN+rVV10": -0.07}}], "rate_constants": {"about": "log₁₀ of rates in s⁻¹ over one saddle at one site, by harmonic transition-state theory. Each takes its method's energies, and r²SCAN+rVV10's quantum vibrations of the atoms that the zero-point terms cover, with those under 50 cm⁻¹ raised to that. The spread is that of the methods with dispersion. It isn't the whole error, since tunnelling, other paths, anharmonic motion and the other atoms' entropy are left out. None is given where a barrier is too low for the theory, or from a molecule that the method binds by under 3kT. They haven't been checked against measurements, and aren't rates of growth or etching.", "tables": [{"of": "From the gas over the saddle. It's for a free site and an ideal gas at 1 Torr, and holds while adsorbed molecules mostly desorb again. None is given where they would mostly fill the site. The products lie above this saddle, so the whole step can be far slower.", "rates": [{"celsius": 25, "log10_per_second": {"r²SCAN+rVV10": 1.6, "HSE06-D3(BJ)": 1.3, "rev-vdW-DF2": 0.6, "RPBE": -6.7}, "spread_in_decades": 1.0}, {"celsius": 250, "log10_per_second": {"r²SCAN+rVV10": 1.8, "HSE06-D3(BJ)": 1.6, "rev-vdW-DF2": 1.2, "RPBE": -2.9}, "spread_in_decades": 0.6}, {"celsius": 600, "log10_per_second": {"r²SCAN+rVV10": 2.0, "HSE06-D3(BJ)": 1.9, "rev-vdW-DF2": 1.6, "RPBE": -0.8}, "spread_in_decades": 0.4}]}, {"of": "From the adsorbed complex over the saddle. The molecule can desorb instead, so this doesn't rank gases by how readily they react. The products lie above this saddle, so the whole step can be far slower.", "rates": [{"celsius": 25, "log10_per_second": {"r²SCAN+rVV10": 3.0, "HSE06-D3(BJ)": 3.0, "rev-vdW-DF2": 2.0, "RPBE": 2.0}, "spread_in_decades": 1.0}, {"celsius": 250, "log10_per_second": {"r²SCAN+rVV10": 7.1, "HSE06-D3(BJ)": 7.1, "rev-vdW-DF2": 6.5, "RPBE": null}, "spread_in_decades": 0.6}, {"celsius": 600, "log10_per_second": {"r²SCAN+rVV10": 9.3, "HSE06-D3(BJ)": 9.2, "rev-vdW-DF2": 8.9, "RPBE": null}, "spread_in_decades": 0.4}]}]}, "notes": ["A separate search over sites and conformers found no product of this equation alone that lies more than 0.05 eV below this path's."], "states": {"about": "All of these are r²SCAN+rVV10's, unless a key names another method. An atom's number is its place in the cell, and a bonded neighbour is any atom within about 1.3 times the sum of the covalent radii, which at a saddle can be a mere contact. Energies count from the surface before the step, with any arriving gas far away. An imaginary wavenumber is from DFT's curvature along a direction that the optimiser's model gave, so its size is roughly a lower limit. Stiff vibrations are the harmonic ones above 1300 cm⁻¹, of the atoms around the reacting bonds alone. A slab's gap and edges are those of the whole thin slab at its k-points, surface states and underside included, so they aren't the material's own. Where a molecule has no bound empty level, its LUMO is a state of its box. The dipole is the whole cell's, and is positive where its positive end is on top. Bader's charges are from VASP's smooth valence density, in basins that critic2 found, and in tests lay up to 0.23 e from those of our DFT code (about 6% of Si's, and 10% of H's). ", "in_order": [{"state": "the surface before the step", "is": "a minimum", "lengths_Å": {"O71–Al88": 1.82, "O71–Al89": 1.9}, "stiff_vibrations_per_cm": [3809], "bonded_neighbours_Å": {"O71": "H101 0.96, Al88 1.82, Al89 1.90", "Al88": "O82 1.71, O61 1.79, O71 1.82, Cl100 2.11", "Al89": "O90 1.78, O56 1.79, O78 1.86, O81 1.89, O71 1.90"}, "bader_charges_e": {"O71": -1.48, "Al88": 2.46, "Al89": 2.51}, "gap_eV": {"r²SCAN+rVV10": 4.39, "HSE06-D3(BJ)": 5.37}, "band_edges_from_the_vacuum_eV": {"r²SCAN+rVV10": {"highest_filled": -7.49, "lowest_empty": -3.1}, "HSE06-D3(BJ)": {"highest_filled": -8.25, "lowest_empty": -2.89}}, "dipole_e_Å": -0.76}, {"state": "the arriving gas", "is": "a molecule of HCl", "lengths_Å": {"Cl102–H103": 1.28}, "stiff_vibrations_per_cm": [2979], "bonded_neighbours_Å": {"Cl102": "H103 1.28", "H103": "Cl102 1.28"}, "bader_charges_e": {"Cl102": -0.3, "H103": 0.3}, "homo_lumo_gap_eV": {"r²SCAN+rVV10": 7.79, "HSE06-D3(BJ)": 8.3}}, {"state": "the adsorbed complex", "is": "a minimum off the path, the lowest that was found with the gas whole, which may lie at another site", "energy_eV": -0.57, "lengths_Å": {"Cl102–H103": 1.33, "Cl102–Al75": 2.54, "H103–Cl100": 2.13}, "stiff_vibrations_per_cm": [2264, 3815], "bonded_neighbours_Å": {"Al75": "O90 1.72, O77 1.75, O79 1.78, O67 1.98, Cl102 2.54", "Cl100": "Al88 2.17", "Cl102": "H103 1.33, Al75 2.54", "H103": "Cl102 1.33"}, "bader_charges_e": {"Al75": 2.48, "Cl100": -0.78, "Cl102": -0.45, "H103": 0.41, "sum over the atoms from the gas": -0.04}, "gap_eV": {"r²SCAN+rVV10": 4.38, "HSE06-D3(BJ)": 5.45}, "dipole_e_Å": -0.52, "other_bonds_since_the_reactants": "Al63–O77 and Al75–Cl102 formed"}, {"state": "the path's start", "is": "a minimum", "energy_eV": -0.41, "lengths_Å": {"Al89–Cl102": 3.16, "O71–H103": 2.71, "Cl102–H103": 1.3, "O71–Al88": 1.81, "O71–Al89": 1.9}}, {"state": "the saddle", "is": "a saddle", "energy_eV": 0.02, "lengths_Å": {"Al89–Cl102": 2.45, "O71–H103": 1.24, "Cl102–H103": 1.53, "O71–Al88": 1.84, "O71–Al89": 2.26}, "angles_deg": {"H103–Cl102–Al89": 65, "O71–Al89–Cl102": 69, "Cl102–H103–O71": 151, "Al88–O71–H103": 123, "Al89–O71–H103": 75}, "imaginary_wavenumber_per_cm": 309, "stiff_vibrations_per_cm": [1333, 3666], "bonded_neighbours_Å": {"O71": "H101 0.97, H103 1.24, Al88 1.84, Al89 2.26", "Al88": "O82 1.69, O61 1.78, O71 1.84, Cl100 2.09", "Al89": "O90 1.77, O81 1.85, O78 1.86, O56 1.86, O71 2.26, Cl102 2.45", "Cl102": "H103 1.53, Al89 2.45", "H103": "O71 1.24, Cl102 1.53"}, "bader_charges_e": {"O71": -1.43, "Al88": 2.46, "Al89": 2.51, "Cl102": -0.64, "H103": 0.54}, "gap_eV": {"r²SCAN+rVV10": 4.38, "HSE06-D3(BJ)": 5.44}, "dipole_e_Å": -1.01}, {"state": "the path's end", "is": "a minimum", "energy_eV": -0.03, "lengths_Å": {"Al89–Cl102": 2.3, "O71–H103": 1.04, "Cl102–H103": 1.8, "O71–Al88": 1.83, "O71–Al89": 2.66}, "stiff_vibrations_per_cm": [1484, 2429, 3690], "bonded_neighbours_Å": {"O71": "H101 0.97, H103 1.04, Al88 1.83", "Al88": "O82 1.69, O61 1.79, O71 1.83, Cl100 2.09", "Al89": "O90 1.78, O81 1.82, O78 1.87, O56 1.90, Cl102 2.30", "Cl102": "Al89 2.30", "H103": "O71 1.04"}, "bader_charges_e": {"O71": -1.42, "Al88": 2.46, "Al89": 2.49, "Cl102": -0.75, "H103": 0.65}, "gap_eV": {"r²SCAN+rVV10": 4.38, "HSE06-D3(BJ)": 5.4}, "dipole_e_Å": -1.05}, {"state": "the surface after the step", "is": "a minimum", "lengths_Å": {"Al89–Cl102": 2.38}, "bonded_neighbours_Å": {"Al88": "O82 1.70, O61 1.79, Cl100 2.11, Cl102 2.22", "Al89": "O90 1.77, O56 1.79, O78 1.85, O81 1.85, Cl102 2.38", "Cl102": "Al88 2.22, Al89 2.38"}, "bader_charges_e": {"Al88": 2.44, "Al89": 2.49, "Cl102": -0.82}, "gap_eV": {"r²SCAN+rVV10": 4.44, "HSE06-D3(BJ)": 5.4}, "band_edges_from_the_vacuum_eV": {"r²SCAN+rVV10": {"highest_filled": -7.75, "lowest_empty": -3.31}, "HSE06-D3(BJ)": {"highest_filled": -8.49, "lowest_empty": -3.09}}, "dipole_e_Å": -0.9, "other_bonds_since_the_reactants": "Al88–Cl102 formed"}, {"state": "the leaving gas", "is": "a molecule of H₂O", "lengths_Å": {"O71–H103": 0.96}, "stiff_vibrations_per_cm": [1636, 3785, 3888], "bonded_neighbours_Å": {"O71": "H101 0.96, H103 0.96", "H103": "O71 0.96"}, "bader_charges_e": {"O71": -1.25, "H103": 0.62}, "homo_lumo_gap_eV": {"r²SCAN+rVV10": 7.19, "HSE06-D3(BJ)": 7.96}}]}, "structures": {"about": "Positions in Å of the reacting groups and the atoms that hold them, with the vacuum along +z. The minima and saddles are r²SCAN+rVV10's. The slab is periodic in its plane, so two bonded atoms may be printed a cell apart.", "the path's start": "O56 8.52 5.84 13.50; O61 11.08 5.58 14.83; O71 8.82 6.90 15.95; O78 6.46 7.07 14.88; O81 6.08 4.65 14.89; O82 11.52 8.14 15.52; Al88 10.62 6.80 16.04; Al89 7.67 5.67 15.07; O90 8.72 4.27 15.42; Cl100 10.92 6.09 18.04; H101 8.40 7.38 16.68; Cl102 7.36 5.33 18.19; H103 8.66 5.41 18.21", "the saddle": "O56 8.52 5.86 13.55; O61 11.12 5.59 14.84; O71 9.02 7.08 16.10; O78 6.50 7.07 14.85; O81 6.06 4.62 14.85; O82 11.57 8.17 15.51; Al88 10.83 6.77 16.13; Al89 7.60 5.60 15.15; O90 8.76 4.28 15.43; Cl100 11.32 6.01 18.02; H101 8.84 7.98 15.78; Cl102 7.13 5.85 17.53; H103 8.27 6.72 17.01", "the path's end": "O56 8.51 5.88 13.58; O61 11.12 5.62 14.85; O71 9.18 7.35 16.23; O78 6.50 7.05 14.83; O81 6.02 4.59 14.83; O82 11.65 8.19 15.57; Al88 10.93 6.79 16.19; Al89 7.54 5.54 15.17; O90 8.76 4.27 15.41; Cl100 11.39 5.91 18.02; H101 9.04 8.24 15.90; Cl102 7.19 5.86 17.42; H103 8.47 7.02 16.92"}, "notes_on_the_results": {"doubts": ["In the adsorbed complex, from which the barrier counts, the gas is bonded to Al75 and not to the reacting site. It binds there by 0.57 eV in r²SCAN+rVV10, so much of that value may be its release, and not the reaction's own barrier."]}, "run_times": ["search for the lowest product with the learned potential PET-MAD and D3(BJ), 2 runs (101 to 103 atoms): 157 to 469 s each on 16 vCPUs (AMD EPYC, Intel Xeon).", "r²SCAN+rVV10 relaxation in VASP, with the learned potential PET-MAD choosing the steps, 13 runs (99 to 103 atoms): 120 to 773 s each on 32 vCPUs (AMD EPYC, Intel Xeon).", "r²SCAN+rVV10 single point in VASP, after a rough start in RPBE, 16 runs (99 to 103 atoms): 149 to 260 s each on 32 vCPUs (AMD EPYC, Intel Xeon).", "r²SCAN+rVV10 relaxation of a molecule in VASP, with the learned potential PET-MAD choosing the steps, 2 runs (2 to 3 atoms): 57 to 84 s each on 8 vCPUs (AMD EPYC).", "r²SCAN+rVV10 single point of a molecule in VASP, after a rough start in RPBE, 2 runs (2 to 3 atoms): 91 to 101 s each on 8 vCPUs (AMD EPYC).", "relaxations with the learned potential PET-MAD and D3(BJ), 2 runs (100 to 101 atoms): 216 to 424 s each on 8 vCPUs (AMD EPYC, Intel Xeon).", "search for the step's paths with the learned potential PET-MAD and D3(BJ) (103 atoms): 3,690 s on 16 vCPUs (AMD EPYC).", "starts for a second search with the learned potential PET-MAD and D3(BJ) (103 atoms): 416 s on 8 vCPUs (AMD EPYC).", "searches for saddles and their ends with a learned potential, and not DFT (103 atoms): 40 s on one shared H100.", "single points on a second search's paths with the learned potential PET-MAD and D3(BJ) (103 atoms): 151 s on 4 vCPUs (Intel Xeon).", "r²SCAN+rVV10 search for saddles and their ends in VASP, with the learned potential PET-MAD choosing the steps (103 atoms): 3,193 s on 32 vCPUs (Intel Xeon).", "first guesses at the step's saddles with the learned potential PET-MAD and D3(BJ) (103 atoms): 285 s on 16 vCPUs (Intel Xeon).", "relaxations with a learned potential, and not DFT (100 atoms): 8 s on one shared H100.", "checks of the proposed structures with the learned potential PET-MAD and D3(BJ) (103 atoms): 39 s on 8 vCPUs (Intel Xeon).", "rev-vdW-DF2 single point of a molecule in VASP, after a rough start in RPBE, 2 runs (2 to 3 atoms): 48 to 57 s each on 8 vCPUs (AMD EPYC, Intel Xeon).", "RPBE single point of a molecule in VASP, after a rough start in RPBE, 2 runs (2 to 3 atoms): 13 to 26 s each on 8 vCPUs (AMD EPYC, Intel Xeon).", "HSE06-D3(BJ) single point of a molecule in VASP, after a rough start in RPBE, 2 runs (2 to 3 atoms): 25 to 37 s each on 8 vCPUs (AMD EPYC, Intel Xeon).", "rev-vdW-DF2 single point in VASP, after a rough start in RPBE, 5 runs (100 to 103 atoms): 130 to 205 s each on 16 vCPUs (AMD EPYC, Intel Xeon).", "RPBE single point in VASP, after a rough start in RPBE, 5 runs (100 to 103 atoms): 83 to 188 s each on 16 vCPUs (AMD EPYC, Intel Xeon).", "HSE06-D3(BJ) single point in VASP, after a rough start in RPBE, 5 runs (100 to 103 atoms): 229 to 794 s each on 32 vCPUs (AMD EPYC, Intel Xeon).", "r²SCAN+rVV10 force constants by finite differences in VASP, 5 runs (100 to 103 atoms): 2,579 to 5,522 s each on 32 vCPUs (AMD EPYC, Intel Xeon).", "r²SCAN+rVV10 force constants by finite differences in VASP, 2 runs (2 to 3 atoms): 359 to 369 s each on 8 vCPUs (AMD EPYC, Intel Xeon)."]}